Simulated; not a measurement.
{"formula": "Ba3MgSb2O9", "space_group": "P6_3/mmc", "property": "lattice thermal conductivity", "of": {"temperature_K": 600}, "method": {"name": "the phonons' Boltzmann equation with three-phonon, four-phonon and isotope scattering, and wave-like tunnelling between branches, on forces from r²SCAN", "program": "The DFT code, phono3py 4.13 and FourPhonon 1.3, with our own scripts for the force constants", "known_error": "In our test of r²SCAN near 300 K on 7 crystals with such strongly damped phonons, it was typically a factor of 1.4 from the measured value, and mostly too low."}, "notes": ["The conductivity is a mean over directions, for the perfect lattice as it is at 0 K, whether or not that survives to this temperature.", "The force constants were fitted to the forces in 44 randomly displaced supercells, with Born charges found by perturbation theory with r²SCAN.", "The strongest bonds set the cubic forces' share, which says little of a loosely held atom.", "The carriers' medians are weighted by the heat that each mode carries, and that of the free path needn't be the product of the other two. These medians follow whichever modes still carry the heat, so more scattering can raise them.", "Branches are counted from the lowest at each wavevector.", "The phonons' mesh has 147 wavevectors, and a listed mode's share of the heat is that of all its equivalent wavevectors together. The modes nearest Γ also stand for the longer waves that the mesh misses, so their shares, and those of the lowest frequencies, depend on the mesh. The four-phonon rates are sampled at random, so the lifetime and share of a mode that is scattered mostly that way can be far off.", "Tunnelling between branches is in the conductivity, and is left out of the shares of the heat and of the medians.", "The grains' walls are taken to scatter every phonon. The values by axis within one grain have the bulk crystal's tunnelling.", "An element's sites are numbered in the order in which the structure lists them.", "Wavevectors q are in the reciprocal axes of the conventional cell.", "The values leave out spin–orbit coupling.", "The remaining notes are on the crystal's structure and ground state.", "The gap in r²SCAN is typically 20 to 30% too narrow, by our tests."], "caution": "Some of these results are doubtful; see the notes after them.", "values": {"conductivity_W_per_m_K": 1.7, "conductivity_by_axis_W_per_m_K": {"a": 1.7, "b": 1.7, "c": 1.9}, "isotopically_pure_conductivity_W_per_m_K": 1.8, "conductivity_in_100_nm_grains_W_per_m_K": 1.6, "conductivity_by_axis_within_one_100_nm_grain_W_per_m_K": {"a": 1.5, "b": 1.5, "c": 1.7}, "frequency_below_which_heat_is_carried_in_100_nm_grains_cm-1": {"50%": 62, "90%": 310}, "percent_of_heat_by_the_lowest_three_branches_in_100_nm_grains": 41, "lattice_thermal_diffusivity_mm2_per_s": 0.64, "isochoric_heat_capacity_MJ_per_m3_K": 2.71, "heat_carriers": {"median_free_path_nm": 7.6, "median_speed_km_per_s": 2.6, "median_lifetime_ps": 2.9, "percent_of_heat_capacity_that_carries_half_the_heat": 1.0}, "frequency_below_which_heat_is_carried_cm-1": {"50%": 62, "90%": 285}, "percent_of_heat_by_frequency_cm-1": {"0 to 50": 29, "50 to 100": 43, "100 to 150": 10, "150 to 200": 4, "200 to 250": 3, "250 to 300": 3, "300 to 350": 1, "350 to 400": 2, "400 to 450": 2, "over 450": 4}, "percent_of_heat_by_branch": {"1": 13, "2": 17, "3": 13, "4": 4, "5": 14, "6": 0, "7 to 90": 39}, "modes_that_carry_the_most_heat": [{"branch": 3, "at": "q = (1/7, 0, 0)", "equivalent_wavevectors": 6, "frequency_cm-1": 52, "speed_km_per_s": 5.2, "lifetime_ps": 5.6, "percent_of_heat": 9.3}, {"branch": 5, "at": "q = (1/7, 0, 1/3)", "equivalent_wavevectors": 12, "frequency_cm-1": 62, "speed_km_per_s": 4.7, "lifetime_ps": 3.1, "percent_of_heat": 7.0}, {"branch": 2, "at": "q = (1/7, 0, 1/3)", "equivalent_wavevectors": 12, "frequency_cm-1": 41, "speed_km_per_s": 3.0, "lifetime_ps": 7.0, "percent_of_heat": 6.5}, {"branch": 5, "at": "q = (0, 0, 1/3)", "equivalent_wavevectors": 2, "frequency_cm-1": 46, "speed_km_per_s": 5.6, "lifetime_ps": 11, "percent_of_heat": 6.5}, {"branch": 2, "at": "q = (1/7, 0, 0)", "equivalent_wavevectors": 6, "frequency_cm-1": 29, "speed_km_per_s": 3.0, "lifetime_ps": 6.9, "percent_of_heat": 3.6}, {"branch": 1, "at": "q = (1/7, 0, 1/3)", "equivalent_wavevectors": 12, "frequency_cm-1": 35, "speed_km_per_s": 2.8, "lifetime_ps": 4.4, "percent_of_heat": 3.5}, {"branch": 11, "at": "q = (1/7, 1/7, 1/3)", "equivalent_wavevectors": 12, "frequency_cm-1": 89, "speed_km_per_s": 3.5, "lifetime_ps": 2.2, "percent_of_heat": 2.2}, {"branch": 1, "at": "q = (1/7, 0, 0)", "equivalent_wavevectors": 6, "frequency_cm-1": 24, "speed_km_per_s": 2.5, "lifetime_ps": 5.7, "percent_of_heat": 2.2}], "heat_capacity_weighted_anharmonic_linewidth_percent_of_frequency": 5.3, "cubic_forces_at_classical_thermal_displacements_percent_of_harmonic": 22, "four_phonon_percent_of_heat_carrying_phonons_scattering": 21, "tunnelling_percent_of_conductivity": 29}, "structure": {"cell": {"a": 5.859, "c": 14.459}, "sites": [["Ba", "2b", 0, 0, 0.25], ["Ba", "4f", "1/3", "2/3", 0.0891], ["Mg", "2a", 0, 0, 0], ["Sb", "4f", "1/3", "2/3", 0.6512], ["O", "6h", 0.5185, 0.037, 0.25], ["O", "12k", 0.1692, 0.3384, 0.5837]], "relaxed_in": "r²SCAN", "starting_structure": "a measured one from the Crystallography Open Database"}, "ground_state": {"method": "r²SCAN", "program": "dft", "energy_above_hull_meV_per_atom": 0, "magnetic_order": "none"}, "notes_on_the_results": {"notes": ["The conductivity would be 23% higher without four-phonon scattering, and 1% lower in the relaxation-time approximation.", "Our own correction for the longest sound waves, which phono3py's mesh samples poorly, gives 12% of the conductivity.", "Tunnelling isn't calculated again for the mean values without four-phonon scattering, with one isotope of each element and in grains, but is held at 0.50 W/(m K).", "By the fitted force constants, the lowest optical mode at Γ is 56 cm⁻¹, moving the atoms mostly perpendicular to c, with 57% of its kinetic energy on Ba (31% on Ba2 and 27% on Ba1), 26% on Sb and 16% on O (12% on O2); and the lowest mode of the waves that double the cell, at A, is 31 cm⁻¹, moving the atoms mostly perpendicular to c, with 52% of its kinetic energy on Ba (36% on Ba2 and 16% on Ba1), 27% on Sb and 18% on O (13% on O2). Under 40 cm⁻¹ the fit can be off by tens of cm⁻¹, and can hide a weak instability.", "At 600 K its phonons are strongly damped. Heat then also shifts their frequencies, which is left out, and can change the value by a third or more.", "A separate calculation of its harmonic spectrum, by frozen waves, found no imaginary mode at its own wavevectors."]}, "run_times": {"this_property": ["Drawing of randomly displaced supercells: 2 s on 4 vCPUs (AMD EPYC).", "r²SCAN single point, 48 runs: from 10 s (90 atoms, 3 k-points) to 63 s (150 atoms, 6 k-points) on 16 vCPUs (AMD EPYC), summing to 19 min.", "r²SCAN DFPT permittivity and Born charges with their ground state (30 atoms, 32 k-points, further k-points of its own for the field's response): 28 s on 16 vCPUs (AMD EPYC).", "phono3py and FourPhonon, phonon Boltzmann transport with three-phonon scattering and randomly sampled four-phonon processes, after a fit of force constants to given forces (30 atoms, 147 three-phonon q-points): 3.2 min on 16 vCPUs (AMD EPYC).", "Together these used 6.0 vCPU-hours."]}}